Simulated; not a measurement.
{"formula": "Ga2SnF8", "space_group": "P-3m1", "property": "Bader charges", "method": {"name": "r²SCAN, with Bader's analysis of the density", "program": "our DFT code", "known_error": "In our tests on over 100 crystals, our DFT code's and VASP's mean charges of an element differed by 0.01 e in the median, and by about 0.3 e at most, in perchlorates, where our DFT code's match a calculation with all the electrons."}, "notes": ["A Bader charge is not an oxidation state: in a salt it's usually smaller, and in an alloy it also counts how the atoms share the space.", "Our own script averages the atoms' charges, and gives any maximum of the density on a bond between two like atoms of a non-metal or metalloid to those atoms.", "The values leave out spin–orbit coupling.", "The remaining notes are on the crystal's structure and ground state.", "The gap of a halide in r²SCAN is typically 25 to 35% too narrow, by our tests."], "structure": {"cell": {"a": 6.868, "c": 3.85}, "sites": [["Ga", "2d", "1/3", "2/3", 0.2596], ["Sn", "1a", 0, 0, 0], ["F", "2d", "1/3", "2/3", 0.7593], ["F", "6i", 0.1821, 0.8179, 0.2604]], "relaxed_in": "r²SCAN", "starting_structure": "a calculated one from the Alexandria database"}, "values": {"mean_charges_e": {"Ga": 2.19, "Sn": 1.75, "F": -0.77}, "mean_basin_volumes_Å3": {"Ga": 7.8, "Sn": 19.5, "F": 15.3}}, "ground_state": {"method": "r²SCAN", "program": "our DFT code", "energy_above_hull_meV_per_atom": 131, "magnetic_order": "none"}, "run_times": {"this_property": ["Our DFT code, r²SCAN single point with Bader charges (11 atoms, 288 k-points): 13 s on 4 vCPUs (AMD EPYC)."]}}